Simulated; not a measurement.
{"material": "amorphous Be₂Pr₂O₅ on GaN", "family": "amorphous insulators on GaN and silicon carbide", "design": {"channel": "GaN", "host": "Pr", "guest": "Be", "share": 0.5, "nitrogen": 0}, "what": "one cell of amorphous Be₂Pr₂O₅", "formula": "Be24Pr24O60", "method": "Quenched from the melt with the learned potential PET-MAD, which also gave the vibrations, and relaxed with its cell in r²SCAN (our DFT code). The gap with vibrations is from one snapshot, so its difference from the gap at rest is noisy. A gap is at Γ. It passes over one filled level for every 20 anions, and up to as many empty ones that are spread over fewer than ten atoms. The optical permittivity is from r²SCAN in VASP.", "check_against_measurements": {"summary": "Barriers for holes were compared with 18 photoemission values from three groups, mostly of simple oxides on GaN. A change of insulator within one group's values was 0.63 eV off, against 1.03 eV for predicting no change, but among the metal oxides alone it was hardly better than predicting no change. Barriers for electrons failed the same check (1.6 eV off, no better than no change), and oxynitrides, the interface's own dipole and the other properties are unchecked.", "properties": {"barrier for holes": {"bar": "missed, with an error in a change of 0.63 eV, where 0.5 was allowed and predicting no change gives 1.03", "least_change_taken_as_resolved": "0.65 eV"}}, "failed": {"barrier for electrons": "an error in a change of 1.63 eV, against a bar of 0.50 and 1.60 for predicting no change"}}, "known_limit": "Against 12 measured cases on GaN and SiC, ten of this method's conduction edges were within about 0.8 eV, as often high as low. MgO's was about 3 eV too low, and that of an oxide of Al and Ti 1.5 eV too high. So a change in the barrier for electrons between insulators was no better than predicting none. Where our DFT code holds a lanthanide's 4f shell in the core, it uses pslibrary's PAW files with an added f projector. That projector was set by agreement with VASP, so a repeat in VASP isn't wholly independent.", "caveats": ["The learned potential treated Pr as La. DFT has Pr with its 4f shell in the core, so the edges leave out any 4f levels.", "By our own rule, a cell is partly crystallised if its cations' strongest Bragg peak is over half a perfect crystal's. Glassy ones have 0.15 to 0.4 of it, and some lie between.", "The hybrid's gaps of these glasses can miss those of real films by about 2 eV either way. Silica's is 9.9 eV against a measured 8.9 (Afanas'ev and Stesmans, 2000), and MgO's barriers on GaN are 2.3 eV for holes and 0.1 for electrons, against a measured 1.2 and 2.8 (Supardan and colleagues, 2019)."], "quench_ps": 15.0, "partly_crystallised": false, "density_g_cm3": 5.363, "optical_permittivity_zz": 3.662, "gap_ev": {"r2scan": 4.132, "hse06": 5.133, "dielectric_dependent_pbe0": 6.085, "dielectric_dependent_pbe0_with_vibrations": 5.836}, "cations": {"Be": {"anions_around": 3.583, "median_bond_angstrom": 1.596}, "Pr": {"anions_around": 7.208, "median_bond_angstrom": 2.477}}, "largest_force_left_ev_angstrom": 0.053, "structure_from_learned_potential": {"lattice_angstrom": [[11.299, 0.0, 0.0], [0.0, 11.299, 0.0], [0.0, 0.0, 11.299]], "sites_fractional": [["O", 0.6147, 0.3521, 0.5767], ["O", 0.8372, 0.2542, 0.5612], ["Be", 0.7026, 0.2853, 0.486], ["O", 0.1609, 0.3057, 0.8517], ["O", 0.7332, 0.3902, 0.3884], ["Pr", 0.3106, 0.4461, 0.7511], ["O", 0.4529, 0.0641, 0.0845], ["Pr", 0.976, 0.3499, 0.3334], ["O", 0.1786, 0.027, 0.4618], ["Be", 0.8253, 0.1319, 0.6536], ["O", 0.1875, 0.9893, 0.0139], ["Pr", 0.2912, 0.3847, 0.2278], ["O", 0.903, 0.5073, 0.967], ["Pr", 0.8109, 0.1573, 0.9909], ["O", 0.3394, 0.1711, 0.5371], ["Pr", 0.7455, 0.6381, 0.0699], ["O", 0.1079, 0.2008, 0.5933], ["Pr", 0.0106, 0.3255, 0.7001], ["Pr", 0.6099, 0.9938, 0.5411], ["O", 0.6938, 0.1116, 0.7021], ["O", 0.8411, 0.7355, 0.9124], ["O", 0.9683, 0.8348, 0.4955], ["Pr", 0.6104, 0.2957, 0.772], ["Be", 0.577, 0.6631, 0.2651], ["Pr", 0.4094, 0.8369, 0.3364], ["Be", 0.0673, 0.8509, 0.4011], ["O", 0.3264, 0.596, 0.2372], ["Pr", 0.3777, 0.662, 0.0459], ["Pr", 0.1034, 0.6353, 0.5644], ["O", 0.3438, 0.4202, 0.5499], ["Be", 0.8879, 0.9806, 0.8137], ["Be", 0.4435, 0.3978, 0.9783], ["Pr", 0.5395, 0.1446, 0.2724], ["Be", 0.8569, 0.4043, 0.0718], ["Be", 0.5119, 0.5901, 0.8449], ["O", 0.9718, 0.9242, 0.9279], ["O", 0.5448, 0.7453, 0.1613], ["O", 0.7493, 0.3546, 0.9817], ["O", 0.2812, 0.8387, 0.1644], ["Be", 0.8664, 0.9059, 0.5757], ["O", 0.9178, 0.1171, 0.7692], ["O", 0.6395, 0.623, 0.5977], ["Pr", 0.0335, 0.719, 0.8414], ["Be", 0.1772, 0.1757, 0.4794], ["O", 0.5998, 0.6662, 0.9154], ["O", 0.5741, 0.9169, 0.7518], ["O", 0.7454, 0.8279, 0.5421], ["Be", 0.3362, 0.1568, 0.6765], ["Be", 0.6795, 0.7042, 0.4792], ["O", 0.5053, 0.4543, 0.869], ["Be", 0.2865, 0.9003, 0.0424], ["O", 0.854, 0.0382, 0.5434], ["O", 0.0093, 0.4562, 0.5132], ["Be", 0.8374, 0.1498, 0.4587], ["O", 0.8312, 0.4702, 0.1898], ["O", 0.908, 0.6622, 0.6366], ["O", 0.4698, 0.28, 0.0336], ["O", 0.1525, 0.6585, 0.0092], ["Pr", 0.3687, 0.8499, 0.7392], ["Be", 0.0525, 0.9918, 0.0109], ["O", 0.3993, 0.6402, 0.787], ["Pr", 0.1296, 0.6899, 0.2161], ["O", 0.5619, 0.701, 0.3959], ["O", 0.3632, 0.0437, 0.331], ["Pr", 0.5841, 0.9158, 0.0378], ["O", 0.0328, 0.8911, 0.2743], ["Be", 0.0457, 0.2093, 0.0923], ["Be", 0.867, 0.7331, 0.5131], ["O", 0.955, 0.3054, 0.0805], ["Pr", 0.0865, 0.9989, 0.6486], ["Pr", 0.5204, 0.4931, 0.4572], ["O", 0.6173, 0.5379, 0.2413], ["O", 0.596, 0.1169, 0.9074], ["Be", 0.7271, 0.4653, 0.2763], ["O", 0.1719, 0.2483, 0.36], ["Be", 0.6508, 0.0257, 0.8062], ["Be", 0.3268, 0.0384, 0.4709], ["O", 0.3969, 0.2486, 0.7584], ["Be", 0.5203, 0.1583, 0.0113], ["O", 0.3243, 0.4558, 0.0117], ["Be", 0.8176, 0.4319, 0.8915], ["O", 0.7603, 0.9616, 0.8878], ["O", 0.7023, 0.0842, 0.1399], ["O", 0.1056, 0.4753, 0.2143], ["O", 0.4037, 0.9324, 0.533], ["Pr", 0.7179, 0.7553, 0.748], ["O", 0.9002, 0.8903, 0.7114], ["O", 0.1723, 0.7584, 0.4079], ["Pr", 0.827, 0.9711, 0.2708], ["O", 0.9934, 0.0831, 0.0936], ["O", 0.1162, 0.5313, 0.7534], ["O", 0.3812, 0.8565, 0.954], ["O", 0.2758, 0.0509, 0.7424], ["Pr", 0.8039, 0.4919, 0.5688], ["O", 0.1636, 0.801, 0.7014], ["O", 0.6843, 0.1592, 0.4298], ["Be", 0.8436, 0.865, 0.97], ["O", 0.4349, 0.3168, 0.3664], ["O", 0.8019, 0.6518, 0.4231], ["Be", 0.3649, 0.298, 0.4853], ["O", 0.5968, 0.953, 0.3312], ["O", 0.91, 0.1517, 0.3389], ["O", 0.1777, 0.2347, 0.1043], ["Pr", 0.1713, 0.0536, 0.2487], ["O", 0.7901, 0.8478, 0.1005], ["Pr", 0.2862, 0.162, 0.9298], ["Pr", 0.1061, 0.4483, 0.9965], ["O", 0.8081, 0.4079, 0.7628]]}, "structure_after_r2scan": {"lattice_angstrom": [[11.105, -0.296, -0.014], [-0.296, 11.27, 0.076], [-0.014, 0.076, 11.286]], "sites_fractional": [["O", 0.6174, 0.3514, 0.5864], ["O", 0.8384, 0.2563, 0.56], ["Be", 0.6999, 0.2848, 0.4959], ["O", 0.1617, 0.3176, 0.8477], ["O", 0.7343, 0.3917, 0.3939], ["Pr", 0.3119, 0.4481, 0.7332], ["O", 0.4334, 0.0532, 0.0833], ["Pr", 0.9715, 0.3537, 0.3352], ["O", 0.1676, 0.0107, 0.4564], ["Be", 0.8235, 0.1339, 0.6551], ["O", 0.1971, 0.9974, 0.0203], ["Pr", 0.2903, 0.401, 0.2378], ["O", 0.909, 0.5082, 0.9677], ["Pr", 0.8145, 0.1566, 0.9861], ["O", 0.3309, 0.1627, 0.5304], ["Pr", 0.7379, 0.634, 0.0705], ["O", 0.1091, 0.195, 0.5911], ["Pr", 0.014, 0.3284, 0.692], ["Pr", 0.6102, 0.9874, 0.5421], ["O", 0.6911, 0.1147, 0.7057], ["O", 0.8376, 0.7314, 0.912], ["O", 0.9729, 0.8451, 0.4979], ["Pr", 0.6045, 0.2916, 0.7839], ["Be", 0.5718, 0.656, 0.2675], ["Pr", 0.4059, 0.8242, 0.3425], ["Be", 0.0884, 0.8788, 0.4088], ["O", 0.329, 0.6148, 0.2491], ["Pr", 0.375, 0.6749, 0.0454], ["Pr", 0.1002, 0.6497, 0.5643], ["O", 0.3393, 0.4138, 0.5317], ["Be", 0.8875, 0.9804, 0.8165], ["Be", 0.4426, 0.3988, 0.9751], ["Pr", 0.5446, 0.1379, 0.2733], ["Be", 0.8555, 0.4048, 0.0718], ["Be", 0.5031, 0.5937, 0.8441], ["O", 0.9802, 0.9208, 0.9225], ["O", 0.5535, 0.7388, 0.1609], ["O", 0.7458, 0.3517, 0.9794], ["O", 0.2949, 0.8472, 0.1638], ["Be", 0.8616, 0.9094, 0.5739], ["O", 0.9196, 0.119, 0.7717], ["O", 0.6393, 0.6154, 0.5992], ["Pr", 0.031, 0.7064, 0.846], ["Be", 0.174, 0.1674, 0.4762], ["O", 0.5903, 0.6685, 0.9215], ["O", 0.5787, 0.9084, 0.7465], ["O", 0.7434, 0.8252, 0.539], ["Be", 0.3281, 0.1562, 0.6701], ["Be", 0.6792, 0.7002, 0.4809], ["O", 0.4971, 0.4568, 0.8594], ["Be", 0.3225, 0.9333, 0.0508], ["O", 0.8457, 0.0408, 0.5432], ["O", 0.0089, 0.4607, 0.5117], ["Be", 0.8284, 0.1517, 0.4574], ["O", 0.8267, 0.4685, 0.1883], ["O", 0.9062, 0.6681, 0.6408], ["O", 0.466, 0.2696, 0.003], ["O", 0.154, 0.659, 0.0117], ["Pr", 0.3646, 0.8546, 0.7454], ["Be", 0.0591, 0.991, 0.0104], ["O", 0.3932, 0.6441, 0.7834], ["Pr", 0.1319, 0.7012, 0.22], ["O", 0.5594, 0.6928, 0.3985], ["O", 0.3682, 0.036, 0.336], ["Pr", 0.5954, 0.9124, 0.0408], ["O", 0.042, 0.8976, 0.2738], ["Be", 0.0444, 0.2121, 0.0971], ["Be", 0.8685, 0.7379, 0.5143], ["O", 0.9524, 0.3056, 0.0836], ["Pr", 0.0806, 0.9954, 0.6529], ["Pr", 0.5275, 0.4829, 0.4552], ["O", 0.6116, 0.5303, 0.2461], ["O", 0.592, 0.1029, 0.9082], ["Be", 0.7255, 0.4641, 0.2788], ["O", 0.1724, 0.2445, 0.3583], ["Be", 0.6489, 0.0209, 0.8052], ["Be", 0.3244, 0.0278, 0.4711], ["O", 0.392, 0.2517, 0.7475], ["Be", 0.5087, 0.144, 0.0049], ["O", 0.3367, 0.4601, 0.0315], ["Be", 0.8234, 0.4297, 0.8909], ["O", 0.7618, 0.9588, 0.8941], ["O", 0.7011, 0.0786, 0.1365], ["O", 0.1028, 0.4842, 0.219], ["O", 0.3994, 0.9272, 0.5388], ["Pr", 0.7152, 0.7529, 0.7465], ["O", 0.8899, 0.8943, 0.7111], ["O", 0.1847, 0.7709, 0.4103], ["Pr", 0.8326, 0.9658, 0.2727], ["O", 0.9941, 0.0828, 0.0875], ["O", 0.1185, 0.5334, 0.7466], ["O", 0.394, 0.865, 0.9525], ["O", 0.2704, 0.0497, 0.7448], ["Pr", 0.8044, 0.4914, 0.5737], ["O", 0.158, 0.8017, 0.7053], ["O", 0.6725, 0.1617, 0.4383], ["Be", 0.85, 0.859, 0.9707], ["O", 0.4372, 0.3077, 0.3557], ["O", 0.8041, 0.6538, 0.4239], ["Be", 0.358, 0.2888, 0.4707], ["O", 0.6049, 0.9482, 0.3319], ["O", 0.8968, 0.1548, 0.3357], ["O", 0.1788, 0.2474, 0.1046], ["Pr", 0.1865, 0.0573, 0.2379], ["O", 0.7992, 0.8405, 0.1025], ["Pr", 0.2779, 0.1728, 0.9223], ["Pr", 0.1114, 0.4488, 0.0018], ["O", 0.8179, 0.4001, 0.7635]]}, "run_times": ["r²SCAN and HSE06 on the channel's crystal in our DFT code (4 atoms): 11 s on 16 vCPUs (Intel Xeon).", "melt, quench and vibrations of the glass with PET-MAD, 6 runs (108 atoms): 1,600 to 2,698 s each on 4 vCPUs (AMD EPYC).", "r²SCAN relaxation of the glass in our DFT code, 6 runs (108 atoms): 219 to 462 s each on 16 vCPUs (Intel Xeon).", "levels of the glass in our DFT code, once with HSE06 and twice with dielectric-dependent PBE0, 6 runs (108 atoms): 269 to 442 s each on 16 vCPUs (Intel Xeon).", "melt and quench of the insulator on the channel with PET-MAD, 10 runs (294 atoms): 1,311 to 3,150 s each on 16 vCPUs (AMD EPYC).", "r²SCAN relaxation of the stack in our DFT code, 10 runs (384 atoms): 523 to 1,218 s each on 16 vCPUs (Intel Xeon)."]}